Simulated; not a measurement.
{"formula": "Cs2Cu2NpSe4", "space_group": "C2/m", "property": "effective masses", "method": {"name": "r²SCAN+rVV10 without spin–orbit coupling or phonons, as the bare bands' conductivity masses, averaged over each edge's carriers at 300 K", "program": "The DFT code and BoltzTraP2 26.3.1", "known_error": "We have no test on magnets or on bands as narrow as its electrons', whose masses depend strongly on the functional, and whose real carriers often hop as small polarons."}, "notes": ["A carrier's mass is the harmonic mean over directions.", "The distance to the next band is the least at one k-point, among the states within 0.1 eV of the edge.", "The moments are held in their order, which a real crystal may have lost at 300 K. Another order, even of nearly the same energy, can halve or double a heavy mass.", "Values are capped at 50 mₑ. A heavier mass is only rough, and the interpolation's noise can make it far too light.", "In reality an actinide's 5f bands are much changed by spin–orbit coupling and by correlation, which are left out, so the figures for any edge that is made of them are only a rough guide.", "The remaining notes are on the crystal's structure and ground state.", "A partly filled 5f shell has several states in r²SCAN, and a calculation can end in one that is up to 0.1 eV per atom above the lowest, with another gap and another ranking of the magnetic orders.", "The ground state's moments on neptunium are the spins alone, without the orbital moments that spin–orbit coupling brings. The real moments on neptunium, and their order, may be quite different, or they may vanish.", "r²SCAN puts the filled 5f levels of neptunium too high and the empty ones too low, so the real gap may be much wider than r²SCAN's.", "r²SCAN+rVV10 can choose the wrong magnetic order, or give one to a crystal that really has none."], "caution": "Some of these results are doubtful; see the notes after them.", "values": {"electron_mass_mₑ": 7.6, "electron_masses_by_direction_mₑ": {"along b": 3.0, "at 8° from the normal to the bc plane": 17, "at 8° from c": "over 50"}, "electron_density_of_states_mass_mₑ": 6.8, "effective_density_of_conduction_states_at_300_K_per_cm3": 4.5e+20, "distance_to_the_next_conduction_band_of_its_spin_eV": 0.01, "hole_mass_mₑ": 1.1, "hole_masses_by_direction_mₑ": {"along b": 0.4, "along a": 4.7, "normal to the ab plane": "over 50"}, "hole_density_of_states_mass_mₑ": 2.8, "effective_density_of_valence_states_at_300_K_per_cm3": 1.2e+20, "distance_to_the_next_valence_band_of_its_spin_eV": 0.03}, "structure": {"cell": {"a": 14.986, "b": 4.138, "c": 8.353, "beta": 108.1}, "sites": [["Cs", "4i", 0.1394, 0, 0.5603], ["Cu", "4i", 0.321, 0, 0.0159], ["Np", "2a", 0, 0, 0], ["Se", "4i", 0.1957, 0, 0.1555], ["Se", "4i", 0.4777, 0, 0.2218]], "relaxed_in": "r²SCAN+rVV10", "starting_structure": "a calculated one from the Alexandria database"}, "ground_state": {"method": "r²SCAN+rVV10", "program": "dft", "energy_above_hull_meV_per_atom": 0, "magnetic_order": "antiferromagnetic", "kind_of_order_is_decided_in_this_method": false}, "notes_on_the_results": {"notes": ["Electrons: 3.01 mₑ along b, 16.8 at 8° from the normal to the bc plane and 170 at 8° from c, with a harmonic mean of 7.55. Their density-of-states mass, with all bands and valleys, is 6.83 mₑ. At the edge's own wavevector, the next band of its spin lies 0.13 eV higher. Among the states within 0.1 eV of the edge, that vertical distance falls to about 0.01 eV.", "Holes: 0.40 mₑ along b, 4.68 along a and 140 normal to the ab plane, with a harmonic mean of 1.10. Their density-of-states mass, with all bands and valleys, is 2.82 mₑ. At the edge's own wavevector, the next band of its spin lies 0.13 eV lower. Among the states within 0.1 eV of the edge, that vertical distance falls to about 0.03 eV.", "The gap of these bands, 0.48 eV, is well under HSE06's, 1.24, so their edges may be other states than the real ones, or have other shapes.", "The magnetic cell is twice as large as the crystal's primitive cell. That folds the bands, so the next band can be the same one, brought from another wavevector.", "The remaining notes are on the crystal's structure and ground state.", "The magnetic order is undecided, since the lowest states are too close to rank with confidence.", "The gap depends on the order: in r²SCAN+rVV10 and on the same k-points, another state, with a net moment of 3.0 μB per formula unit, has a gap that is 0.08 eV narrower."]}, "run_times": {"this_property": ["r²SCAN+rVV10 single point with band energies, 6 runs (18 atoms, 80 k-points, spin-polarised): from 79 s (bands at 1 k-point) to 6.1 min (bands at 260 k-points) on 16 vCPUs, summing to 24 min.", "BoltzTraP2, band interpolation and Boltzmann transport (18 atoms, 14 bands, 513 irreducible k-points): 5 s on 4 vCPUs (Intel Xeon).", "Together these used 6.5 vCPU-hours."]}}